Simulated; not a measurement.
{"formula": "Cs2AgF4", "space_group": "Cmce", "property": "each d shell's own U and V, and the gap and moments with them", "method": {"name": "linear response for U and V in r²SCAN, starting from the crystal as relaxed in r²SCAN", "program": "dft", "settings": {"element": "Ag"}, "run_in": "r²SCAN+U+V", "as_run": ["The DFT code calculated U and V by linear response in r²SCAN, from small finite shifts of the levels, in the ground state's magnetic order and with no atom moved, and repeated that until they were self-consistent."], "by_quantity": ["band gap, spin moment of Ag: r²SCAN with its own U and V"], "in_general": "U, the repulsion within a d shell, and V, that with the ligands' p shells, come from their occupations' response to shifted levels, self-consistently in r²SCAN, on the ground state's structure and magnetic order. A U belongs to its functional and orbitals, here the 2+ ions'. Gaps missed measured ones by 0.4 eV on average in chlorides, bromides and chalcogenides, and 1 in oxides. MnF₂'s is over 3 eV too narrow. The DFT code calculates the states, their responses and each U and V. Our own scripts take means, gaps and orbitals' shares from its outputs, and the middle of any V that it gives only as a range.", "caveats": ["U and V are calculated, but the orbitals on which they act were chosen here partly for giving gaps nearer to some measured ones, perhaps including this crystal's.", "An early structure has it in I4/mmm. This is the accepted orthorhombic one, with long and short Ag–F bonds in each layer."]}, "notes": ["The DFT code calculated U and V by linear response in r²SCAN, from small finite shifts of the levels, in the ground state's magnetic order and with no atom moved, and repeated that until they were self-consistent."], "caution": "Some of these results are doubtful; see the notes after them.", "values": {"mean_U_by_linear_response_in_r²SCAN_in_eV": 4.89, "mean_V_to_the_ligands_by_linear_response_in_r²SCAN_in_eV": 1.36, "band_gap_by_r²SCAN+U+V_in_eV": 2.91, "band_gap_by_r²SCAN+U_with_its_own_U_and_no_V_in_eV": 2.13, "largest_moment_of_an_atom_by_r²SCAN+U+V_in_μB": 0.57}, "structure": {"cell": {"a": 14.309, "b": 6.45, "c": 6.45}, "sites": [["Cs", "8d", 0.3571, 0, 0], ["Ag", "4a", 0, 0, 0], ["F", "8d", 0.1491, 0, 0], ["F", "8f", 0, 0.2307, 0.2307]], "relaxed_in": "r²SCAN", "starting_structure": "a calculated one from the Materials Project"}, "notes_on_the_results": {"notes": ["U: Ag 4.89 eV. V: Ag–F 1.98 eV at 2.10 Å and 0.10 eV at 2.46 Å, with 2.00 eV at lengths between.", "Raising the d levels of one Ag atom drives electrons out of its shell at 0.0727 per eV with the potential held, and at 0.0536 once the other electrons have responded. U is roughly the difference of those two rates' reciprocals.", "Occupations of the natural d orbitals, out of 1: Ag, 9.36 electrons, majority 1.00 × 5 and minority 0.99 × 4, 0.41.", "Band gap: U and V give 2.91 eV, the same U alone gives 2.13 eV, and plain r²SCAN gives 0.76 eV.", "A fluoride's gap can be far too narrow here: MnF₂'s is 4.6 eV, where experiments give 8 to 10 (as quoted by Acharya et al., arXiv:2204.11081).", "Moments within atomic spheres, with U and V, with the same U alone and with neither, in turn: Ag 0.57, 0.60 and 0.56 μB.", "Within 0.3 eV of the k-mesh's band edges, the valence band is 69% F p and 30% Ag d, and the conduction band 59% Ag d and 38% F p. Here d is counted on the 2+ ions' orbitals.", "The valence band's top has the majority spin, by 0.53 eV, and the conduction band's bottom has the minority spin, by 2.18 eV."], "on_the_method": {"caveats": ["A fluoride's gap can be far too narrow here: MnF₂'s is 4.6 eV, where experiments give 8 to 10 (as quoted by Acharya et al., arXiv:2204.11081)."]}}, "run_times": {"this_calculation": ["r²SCAN+U+V self-consistent Hubbard parameters by finite-difference linear response in the cell and a supercell, with ground states and bands (112 atoms, 1 k-point, spin-polarised): 12 min on 60 vCPUs (AMD EPYC)."]}}